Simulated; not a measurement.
{"material": "amorphous B₄₅C₃₇H₁₈ at 2.397 g/cm³", "nominal_atomic_percent": {"B": 45.0, "C": 37.0, "H": 18.0}, "how_its_cells_were_made": "Learned potentials (NEPs) cooled 6 melts of about 111 atoms (starting temperature 3600 to 3900 K) at 130 to 530 K/ps, at the stated density. Of several coolings of each, the amorphous one of lowest energy was annealed by the learned potential PET-MAD. The amorphous ones were 6 from NEP89. VASP, in r²SCAN+rVV10 without spin, then relaxed each glass's atoms at 0 K. Springs hindered gas molecules from forming while it was hot, and where there is Si they also hinder any O from bonding to C or H. The density is an input. So fast a quench leaves far more dangling bonds than a real film has, and the composition may really crystallise or unmix.", "cell": "Number 3 of 6. One cell's values scatter about the glass's.", "atoms_in_the_cell": {"B": 50, "C": 41, "H": 20}, "structure": {"method": "A learned potential's quench, last relaxed in r²SCAN+rVV10 by our DFT code.", "cubic_cell_side_angstrom": 9.002, "positions_angstrom": {"B": [[0.09, 3.82, 7.65], [1.42, 0.68, 0.08], [6.31, 1.92, 4.21], [3.53, 1.78, 5.2], [6.67, 3.64, 4.48], [8.32, 4.32, 5.23], [7.99, 7.81, 8.85], [2.36, 1.03, 7.74], [6.71, 4.38, 6.06], [6.38, 6.94, 6.73], [7.1, 2.81, 2.83], [5.61, 5.15, 5.09], [3.64, 2.11, 7.98], [4.68, 6.34, 1.24], [8.14, 3.88, 9.0], [4.93, 4.3, 6.54], [7.11, 0.69, 7.19], [3.19, 7.46, 4.84], [2.96, 3.28, 3.66], [5.21, 1.46, 7.2], [6.17, 4.18, 7.83], [4.02, 4.95, 0.22], [4.25, 2.82, 6.45], [2.17, 6.94, 2.75], [4.16, 0.31, 1.04], [8.16, 0.84, 0.91], [7.26, 7.06, 4.42], [3.55, 3.4, 0.67], [3.9, 8.95, 2.82], [3.88, 0.27, 7.58], [8.59, 7.89, 2.62], [2.41, 2.55, 2.1], [2.53, 2.19, 6.54], [3.49, 1.89, 0.78], [8.57, 3.0, 6.25], [5.19, 1.75, 5.51], [5.06, 1.31, 3.24], [3.45, 1.68, 3.33], [2.72, 0.49, 6.2], [7.79, 1.27, 3.41], [2.77, 0.86, 1.87], [4.49, 0.32, 5.96], [5.02, 2.04, 1.63], [0.7, 5.67, 8.02], [6.47, 1.75, 8.38], [0.36, 3.33, 4.37], [1.69, 8.7, 1.71], [8.02, 5.25, 2.58], [4.5, 5.93, 6.59], [6.24, 7.2, 2.65]], "C": [[7.68, 6.67, 2.98], [0.57, 5.97, 0.82], [6.88, 6.05, 5.59], [3.98, 4.38, 3.36], [1.09, 8.01, 2.99], [4.89, 5.27, 3.73], [7.13, 8.27, 6.57], [0.8, 2.23, 2.1], [6.56, 8.08, 0.41], [8.88, 6.29, 7.0], [6.22, 3.05, 1.49], [5.31, 0.39, 2.04], [1.25, 8.86, 4.21], [2.18, 8.57, 5.11], [0.36, 1.72, 0.75], [7.77, 0.17, 2.26], [2.86, 7.48, 0.13], [4.06, 8.27, 8.81], [7.19, 0.43, 8.82], [1.9, 5.83, 1.58], [1.54, 8.09, 0.3], [8.76, 2.65, 3.14], [8.33, 7.65, 7.32], [3.08, 6.19, 0.69], [1.51, 4.39, 7.92], [5.28, 7.33, 0.03], [3.19, 6.5, 6.07], [0.34, 7.27, 0.43], [1.74, 4.02, 4.32], [5.53, 6.45, 7.84], [7.47, 8.45, 5.12], [8.38, 5.05, 1.06], [6.73, 3.21, 8.99], [7.57, 0.93, 4.86], [3.65, 7.4, 3.34], [8.1, 1.51, 6.16], [4.88, 5.09, 7.92], [4.89, 6.55, 2.9], [7.99, 4.07, 3.55], [6.45, 8.52, 1.88], [8.55, 5.8, 5.64]], "H": [[2.63, 6.99, 6.87], [8.58, 8.27, 5.06], [0.9, 1.29, 2.65], [1.61, 4.97, 3.8], [2.54, 5.68, 5.75], [0.03, 0.97, 6.42], [7.55, 5.66, 0.63], [1.55, 2.77, 6.25], [3.51, 4.76, 2.46], [0.66, 0.75, 4.32], [0.29, 2.52, 8.99], [1.84, 4.02, 8.88], [2.03, 4.3, 5.32], [1.95, 4.79, 1.89], [4.89, 8.35, 5.39], [0.07, 6.37, 4.87], [5.78, 4.0, 1.8], [5.11, 5.16, 1.04], [0.18, 8.33, 7.16], [2.31, 4.36, 7.19]]}}, "density": {"method": "It's an input.", "g_per_cm3": 2.4}, "pressure": {"method": "The static pressure at that density, in r²SCAN+rVV10 by our DFT code.", "known_error": "It was within 1.5 GPa of VASP's in 19 films. It depends on the quench, and isn't a prediction of a deposited film's stress.", "caution": "Some of these results are doubtful; see the notes after them.", "gpa": 11.8, "notes_on_the_results": {"caution": ["At this density the quenched network is strongly compressed, so the values below aren't those of a film that is free of stress."]}}, "thermal_conductivity": {"method": "Calculated by the harmonic theory of Allen and Feldman, in r²SCAN+rVV10 without spin, by our plane-wave PAW DFT code. That relaxed the cell's atoms again at its volume, to 0.003 eV/Å, and found its force constants by perturbation theory, at 500 eV and the k-point (¼, ¼, ¼). They were interpolated to 4×4×4 wavevectors, with the long-ranged forces of the Born charges. A mode's diffusivity sums its couplings to the others by the heat flux, and we gave that sum's delta function a Gaussian's standard deviation of 2.4 meV, which is four spacings of the lower half of the modes. The modes have Bose–Einstein statistics, and the structure is frozen at every temperature. Anharmonicity, the long free paths of sound waves, any electrons' heat and a film's interfaces are left out.", "known_error": "It failed its check, and can read far too low. For 17 films of silicon nitride, silicon and carbon at room temperature, it gave a median 0.7 of the measured value, and 0.4 to 1.0 for eight in ten. It told them apart no better than one constant does. Hydrogenated silicon came out at a third of the measured value, and a bulk diamond-like carbon at under a tenth. Three carbon films read 0.8 to 1.5 at room temperature, and 0.4 to 0.9 at 100 K.", "cautions": ["Some of these results are doubtful; see the notes after them."], "at_300_k_w_per_m_k": 1.56, "along_x_y_and_z_at_300_k_w_per_m_k": [1.43, 1.67, 1.57], "by_temperature_w_per_m_k": {"100 K": 0.414, "150 K": 0.754, "200 K": 1.07, "250 K": 1.34, "300 K": 1.56, "400 K": 1.87, "500 K": 2.06, "600 K": 2.19}, "notes_on_the_results": {"cautions": ["In this cell, halving or doubling the Gaussian changes the value at 100 K by 22%."]}}, "dielectric_response": {"method": "Perturbation theory in r²SCAN+rVV10 by our DFT code, on a shifted 2×2×2 mesh, with the ions' part from the harmonic modes at Γ. One soft mode can dominate that part in a cell.", "known_error": "These weren't checked against measurements, and defect levels in a quenched cell's gap can inflate them. In 16 cells the electronic constant was a median 7% above that of a method in VASP, and the static one 11%.", "electronic_dielectric_constant": 8.53, "static_dielectric_constant": 10.6, "mean_born_charges_e": {"B": 0.64, "C": -0.76, "H": -0.04}}, "run_times": ["r²SCAN+rVV10 relaxation, perturbation theory with a field and Allen–Feldman sums in our DFT code (111 atoms): 375 s on 16 vCPUs (AMD EPYC)."]}